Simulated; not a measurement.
{"formula": "Ag3BiTe3", "space_group": "R-3", "property": "effective masses", "method": {"name": "r²SCAN+rVV10 without spin–orbit coupling or phonons, as the bare bands' conductivity masses, averaged over each edge's carriers at 300 K", "program": "The DFT code and BoltzTraP2 26.3.1"}, "notes": ["A carrier's mass is the harmonic mean over directions.", "The distance to the next band is the least at one k-point, among the states within 0.1 eV of the edge.", "Spin–orbit coupling on its heavy atoms can change the masses markedly.", "Coordinates of k are in the reciprocal axes of the conventional cell.", "The remaining notes are on the crystal's structure and ground state.", "The ground state's two gaps alone don't show whether spin–orbit coupling has inverted the bands.", "r²SCAN+rVV10 puts Cu's and Ag's filled d levels too high, so such a compound's gap is typically 0.6 to 1.1 eV too narrow, and can close.", "With spin–orbit coupling a gap in r²SCAN+rVV10 is usually too narrow, unless the bands are inverted, so it needn't be nearer the real one than the gap without."], "caution": "Some of these results are doubtful; see the notes after them.", "values": {"electron_mass_mₑ": 0.25, "electron_masses_by_direction_mₑ": {"in the ab plane": 0.23, "along c": 0.31}, "electron_density_of_states_mass_mₑ": 1.2, "effective_density_of_conduction_states_at_300_K_per_cm3": 3.1e+19, "conduction_bottom_at": "near k = (0.19, 0.16, 0.17)", "distance_to_the_next_conduction_band_eV": 0.19, "hole_mass_mₑ": 0.52, "hole_masses_by_direction_mₑ": {"in the ab plane": 0.54, "along c": 0.49}, "hole_density_of_states_mass_mₑ": 2.1, "effective_density_of_valence_states_at_300_K_per_cm3": 7.5e+19, "valence_top_at": "near k = (0.01, 0.19, 0.61)", "distance_to_the_next_valence_band_eV": 0.03}, "structure": {"cell": {"a": 7.717, "c": 22.679}, "sites": [["Ag", "18f", 0.0085, 0.3693, 0.3658], ["Bi", "6c", 0, 0, 0.1681], ["Te", "18f", 0.0005, 0.685, 0.4256]], "relaxed_in": "r²SCAN+rVV10", "starting_structure": "a calculated one from the Alexandria database"}, "ground_state": {"method": "r²SCAN+rVV10", "program": "dft", "energy_above_hull_meV_per_atom": 35, "magnetic_order": "none"}, "notes_on_the_results": {"notes": ["A check of the slopes at some points suggests that the interpolation makes the holes about 7% too light."], "on_the_method": {"known_error": "Spin–orbit coupling takes much of this crystal's gap, so these masses can be far off, which our tests don't cover."}}, "run_times": {"this_property": ["r²SCAN+rVV10 single point with band energies, 6 runs (14 atoms, 25 k-points): from 12 s (bands at 30 k-points) to 69 s (bands at 251 k-points) on 16 vCPUs (AMD EPYC), summing to 4.0 min.", "r²SCAN+rVV10 single point with band energies (14 atoms, 25 k-points, bands at 2 k-points): 10 s on 4 vCPUs (AMD EPYC).", "BoltzTraP2, band interpolation and Boltzmann transport (14 atoms, 7 bands, 706 irreducible k-points): 41 s on 4 vCPUs (Intel Xeon).", "Together these used 68 vCPU-minutes."]}}